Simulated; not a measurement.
{"material": "amorphous SiO₂/largely crystalline HfO₂ with an oxide layer of 75% Na and 25% Dy", "family": "dipole layers between amorphous silica and largely crystalline hafnia", "design": {"dopant": "Na", "codopant": "Dy", "share": 25}, "added_cations_1e14_per_cm2": {"Dy": 1.81, "Na": 5.44}, "method": "Learned potentials made this structure. NEP89 quenched the two films, and PET-MAD relaxed them, and then, with every mass set to 25 u, melted the middle of the stack at 5000 K, held it at 3200 K for 4.5 ps, cooled it to 1400 K in 9 ps and then to 100 K, and relaxed it. r²SCAN in our DFT code at 500 eV (PAW, Γ point, dipole correction) then relaxed it for up to 12 steps, towards 0.12 eV/Å. Atoms tagged 0 stayed where the potentials put them, and those tagged 2 moved as one body. The undoped stacks' and crystalline oxides' values were calculated beforehand in our DFT code, with the same PAW files. A threshold shift is the vacuum step of a blank, which is the same stack with a layer of HfO₂, less this stack's. The learned potential is poor for open 4f shells, so it melted Y in place of Dy, and only the DFT relaxation tells the two apart. There Dy is trivalent, with its 4f electrons held in the core, so their levels are left out of the gap.", "check_against_measurements": "This method missed its check: for six elements, differences between mean shifts were 0.32 V off, where 0.25 was allowed and predicting no change gives 0.44. That supports a large change's direction, and not its size. The other quantities are unchecked. Measured with Dy alone, in other stacks: about −0.25 V from a 1 nm cap, of which an unknown share reached the interface (Van Elshocht et al., Journal of Vacuum Science and Technology B 27, 209, 2009). No measured shift was compared for Na.", "limits": "There is no silicon channel, gate metal or fixed charge, and the layer was put at the interface by hand. The potentials have no explicit long-range electrostatics. PET-MAD's energies favour large dipoles more than r²SCAN's do, so it probably exaggerates differences between layers. The slab's free faces can set its gap. The melt's height is fixed by an assumed volume for each oxide, which the added thickness mostly repeats.", "note": "This is one small glass. Its step scatters from glass to glass by 0.6 to 1.2 V, depending on the layer, so only the mean of many is a prediction. A state's shares are as our DFT code divides it among the atoms, and another division would give other shares.", "caution": "Some of these results are doubtful; see the notes after them.", "zero_of_the_shifts": "The blank only adds HfO₂ to HfO₂, which should shift nothing, yet its vacuum step lies 0.26 ± 0.05 V from that of the stack with no layer, for an unknown cause. So the zero of these shifts is unsure by about that much, and those from the blank were mostly more negative than the measured ones.", "threshold_shift_of_all_cells_V": {"mean": -1.34, "standard_error": 0.082, "cells": 127, "mean_from_the_stack_with_no_layer": -1.087}, "r2SCAN": {"vacuum_step_hafnia_less_silica_eV": -0.78, "slab_gap_eV": 3.77, "highest_filled_state_shares": {"O": 0.94, "Si": 0.0, "Hf": 0.05, "Na": 0.0, "Dy": 0.0}, "lowest_empty_state_shares": {"O": 0.47, "Si": 0.0, "Hf": 0.52, "Na": 0.01, "Dy": 0.0}, "threshold_shift_V": -0.915, "largest_force_left_eV_per_angstrom": 0.052, "dopants": {"Dy": {"effective_coordination_number": 4.6, "oxygen_bond_angstrom": 2.247, "share_of_its_oxygens_on_Si": 0.22, "share_of_its_oxygens_on_Hf": 0.78}, "Na": {"effective_coordination_number": 4.57, "oxygen_bond_angstrom": 2.39, "share_of_its_oxygens_on_Si": 0.33, "share_of_its_oxygens_on_Hf": 0.78}}, "Si_O_Si_bridges": 45, "oxygens_on_one_Si": 6, "O_O_bonds": 0}, "structure_from_the_learned_potentials": {"cell_angstrom": [10.5, 10.5, 28.0], "elements": "O O O O O Si Si O O O O O O O Si O O Si O O O Si Si Si Si O O Si O O O Si O Si O O O O O O O Si O O O Si O Si O O Si Si O O Si O Si O O Si Si O O O Si O Si O O Si O Si O O O O Hf Hf O Hf Hf O O O O O O O O Hf O O Hf Hf O Hf O Hf Hf O O O Hf O Hf Hf O Hf O Hf O O O O Hf O Hf Hf O Hf O Hf O Hf O O O O O O O O O O O O O O O Hf Hf Hf O O O Na Na Dy O Na Na O Dy O Na O Na O", "tags": "00010000110000011110000101110100111110010010011010111110110100111001111021121221221111122221212221111121122211212212122211121112221211222121211211111111111111", "positions_angstrom": [[8.595, 2.858, 5.014], [7.49, 2.323, 7.324], [4.572, 2.184, 7.609], [5.088, 6.7, 12.373], [8.938, 7.068, 8.266], [7.246, 3.088, 5.915], [4.482, 1.883, 6.019], [7.182, 4.684, 6.198], [7.825, 3.118, 11.394], [4.138, 0.248, 9.561], [0.291, 10.341, 7.679], [3.583, 8.041, 5.562], [9.866, 8.601, 5.972], [5.073, 6.066, 6.126], [10.054, 2.414, 5.616], [9.871, 4.825, 11.407], [1.062, 4.656, 15.488], [4.433, 1.801, 9.212], [1.876, 4.63, 11.552], [5.875, 2.416, 5.335], [7.478, 7.368, 6.164], [3.532, 6.531, 6.166], [8.811, 2.454, 8.246], [4.426, 8.093, 11.832], [6.568, 6.095, 6.701], [8.829, 3.801, 9.12], [1.882, 9.405, 10.137], [5.072, 3.372, 13.217], [2.935, 6.519, 7.687], [4.339, 3.925, 11.91], [10.207, 0.818, 5.278], [3.209, 9.513, 6.15], [4.123, 2.873, 14.387], [0.6, 8.857, 10.984], [0.367, 9.558, 12.402], [3.529, 5.068, 9.65], [9.017, 1.158, 9.181], [2.65, 5.409, 5.352], [6.499, 6.269, 8.322], [5.84, 2.132, 9.986], [4.184, 0.282, 5.774], [2.167, 3.931, 5.894], [0.932, 5.586, 9.328], [8.343, 9.506, 7.791], [10.048, 2.59, 7.226], [7.624, 6.901, 9.324], [3.212, 2.583, 10.012], [9.527, 10.202, 8.688], [7.766, 5.76, 10.493], [0.786, 3.398, 5.19], [5.052, 6.116, 13.933], [3.206, 4.01, 10.82], [9.875, 9.268, 9.967], [4.11, 8.19, 10.205], [0.711, 5.618, 10.935], [2.064, 4.099, 7.528], [3.308, 9.359, 9.372], [5.916, 2.049, 12.699], [1.741, 9.798, 5.554], [8.548, 4.334, 10.599], [8.673, 8.107, 6.996], [3.147, 9.31, 7.752], [0.689, 7.205, 11.296], [5.627, 9.216, 12.075], [7.18, 9.218, 11.494], [3.262, 2.797, 5.489], [2.335, 5.307, 8.599], [7.201, 8.266, 10.125], [7.389, 0.354, 11.276], [6.772, 1.857, 11.297], [8.226, 8.593, 12.537], [0.245, 10.005, 6.088], [3.928, 2.758, 22.919], [7.879, 2.392, 18.866], [5.899, 4.665, 13.767], [1.486, 2.757, 22.98], [6.532, 0.887, 18.743], [2.635, 4.506, 22.554], [9.135, 8.006, 20.965], [2.522, 1.989, 19.284], [0.047, 6.256, 21.455], [9.176, 9.762, 22.916], [5.974, 7.037, 14.903], [5.874, 7.995, 17.314], [6.578, 4.507, 17.778], [5.166, 9.845, 19.382], [0.642, 2.67, 19.433], [9.175, 2.761, 22.918], [6.734, 2.759, 22.973], [2.634, 1.006, 22.553], [6.415, 1.009, 21.155], [5.274, 6.265, 19.384], [7.881, 4.508, 22.547], [2.865, 3.835, 15.747], [1.486, 9.755, 22.978], [0.049, 2.758, 21.449], [9.138, 1.015, 20.962], [9.998, 5.92, 15.984], [4.528, 4.586, 18.543], [8.2, 9.902, 14.983], [4.458, 4.803, 16.582], [2.899, 6.458, 18.757], [2.634, 8.005, 22.555], [4.937, 2.656, 19.305], [9.661, 9.103, 14.001], [5.297, 6.259, 21.445], [6.411, 4.509, 21.156], [7.882, 8.008, 22.547], [2.968, 8.861, 17.631], [6.975, 6.3, 16.775], [3.887, 1.009, 20.968], [10.479, 6.537, 19.327], [6.735, 6.259, 22.971], [3.928, 9.761, 22.925], [8.789, 8.12, 18.863], [3.886, 8.012, 20.968], [1.398, 7.731, 18.435], [7.884, 1.009, 22.545], [1.163, 1.008, 21.164], [0.05, 9.756, 21.449], [8.749, 7.453, 16.883], [8.289, 4.364, 18.936], [7.779, 6.361, 18.896], [5.297, 2.758, 21.446], [6.062, 0.88, 16.877], [2.094, 1.939, 15.739], [10.25, 7.189, 14.264], [1.161, 4.509, 21.168], [1.488, 6.256, 22.986], [3.93, 6.259, 22.922], [0.058, 9.234, 19.109], [6.736, 9.759, 22.973], [1.035, 7.147, 16.619], [9.612, 4.51, 17.514], [9.132, 4.514, 20.963], [3.884, 4.512, 20.965], [9.176, 6.258, 22.927], [2.792, 3.496, 17.937], [1.163, 8.003, 21.167], [2.442, 0.022, 16.194], [5.296, 9.759, 21.45], [4.452, 8.042, 18.733], [4.027, 9.95, 15.195], [6.413, 8.009, 21.156], [2.069, 0.647, 18.106], [1.119, 4.734, 18.721], [9.751, 0.87, 18.771], [2.018, 7.591, 14.475], [7.85, 9.876, 18.703], [7.949, 6.29, 13.204], [6.199, 3.045, 16.032], [3.502, 5.883, 14.378], [6.158, 9.531, 15.719], [3.164, 8.448, 12.75], [0.008, 2.741, 16.324], [8.142, 5.402, 15.397], [3.902, 0.285, 13.103], [1.009, 9.579, 15.144]]}, "structure_after_r2SCAN": {"cell_angstrom": [10.5, 10.5, 28.0], "elements": "O O O O O Si Si O O O O O O O Si O O Si O O O Si Si Si Si O O Si O O O Si O Si O O O O O O O Si O O O Si O Si O O Si Si O O Si O Si O O Si Si O O O Si O Si O O Si O Si O O O O Hf Hf O Hf Hf O O O O O O O O Hf O O Hf Hf O Hf O Hf Hf O O O Hf O Hf Hf O Hf O Hf O O O O Hf O Hf Hf O Hf O Hf O Hf O O O O O O O O O O O O O O O Hf Hf Hf O O O Na Na Dy O Na Na O Dy O Na O Na O", "tags": "00010000110000011110000101110100111110010010011010111110110100111001111021121221221111122221212221111121122211212212122211121112221211222121211211111111111111", "positions_angstrom": [[8.595, 2.858, 5.014], [7.49, 2.323, 7.324], [4.572, 2.184, 7.609], [5.225, 6.665, 12.227], [8.938, 7.068, 8.266], [7.246, 3.088, 5.915], [4.482, 1.883, 6.019], [7.182, 4.684, 6.198], [7.908, 3.069, 11.344], [4.176, 0.244, 9.559], [0.291, 10.341, 7.679], [3.583, 8.041, 5.562], [9.866, 8.601, 5.972], [5.073, 6.066, 6.126], [10.054, 2.414, 5.616], [9.916, 4.808, 11.399], [1.243, 4.632, 15.246], [4.476, 1.791, 9.206], [1.935, 4.635, 11.541], [5.875, 2.416, 5.335], [7.478, 7.368, 6.164], [3.532, 6.531, 6.166], [8.811, 2.454, 8.246], [4.535, 8.067, 11.762], [6.568, 6.095, 6.701], [8.856, 3.818, 9.089], [1.937, 9.37, 10.105], [5.186, 3.345, 13.114], [2.935, 6.519, 7.687], [4.441, 3.936, 11.832], [10.207, 0.818, 5.278], [3.209, 9.513, 6.15], [4.231, 2.835, 14.264], [0.649, 8.856, 10.943], [0.442, 9.624, 12.323], [3.549, 5.064, 9.619], [9.024, 1.161, 9.177], [2.65, 5.409, 5.352], [6.499, 6.269, 8.322], [5.915, 2.102, 9.925], [4.184, 0.282, 5.774], [2.167, 3.931, 5.894], [0.94, 5.576, 9.333], [8.343, 9.506, 7.791], [10.048, 2.59, 7.226], [7.637, 6.881, 9.322], [3.264, 2.575, 10.012], [9.527, 10.202, 8.688], [7.806, 5.738, 10.482], [0.786, 3.398, 5.19], [5.224, 6.078, 13.786], [3.261, 4.012, 10.8], [9.909, 9.257, 9.939], [4.208, 8.188, 10.14], [0.753, 5.618, 10.944], [2.064, 4.099, 7.528], [3.364, 9.349, 9.358], [5.99, 2.0, 12.61], [1.741, 9.798, 5.554], [8.596, 4.321, 10.583], [8.673, 8.107, 6.996], [3.147, 9.31, 7.752], [0.722, 7.21, 11.268], [5.718, 9.198, 12.055], [7.27, 9.19, 11.48], [3.262, 2.797, 5.489], [2.335, 5.307, 8.599], [7.243, 8.248, 10.11], [7.477, 0.316, 11.214], [6.855, 1.81, 11.228], [8.333, 8.571, 12.501], [0.245, 10.005, 6.088], [4.197, 2.746, 22.678], [8.117, 2.387, 18.652], [6.059, 4.617, 13.633], [1.756, 2.746, 22.739], [6.771, 0.888, 18.518], [2.905, 4.495, 22.313], [9.405, 7.995, 20.725], [2.803, 1.968, 19.107], [0.317, 6.244, 21.215], [9.446, 9.75, 22.675], [6.168, 7.012, 14.71], [6.107, 8.035, 17.077], [6.801, 4.514, 17.588], [5.42, 9.835, 19.142], [0.893, 2.622, 19.193], [9.445, 2.749, 22.677], [7.004, 2.747, 22.732], [2.904, 0.995, 22.312], [6.685, 0.998, 20.914], [5.543, 6.281, 19.136], [8.151, 4.497, 22.306], [3.02, 3.797, 15.616], [1.756, 9.743, 22.738], [0.318, 2.747, 21.209], [9.408, 1.003, 20.721], [10.172, 5.864, 15.787], [4.75, 4.592, 18.33], [8.436, 10.022, 14.852], [4.662, 4.785, 16.376], [3.158, 6.399, 18.549], [2.904, 7.994, 22.315], [5.19, 2.641, 19.073], [9.855, 9.091, 13.948], [5.567, 6.247, 21.205], [6.681, 4.498, 20.915], [8.152, 7.996, 22.307], [3.208, 8.766, 17.344], [7.177, 6.316, 16.593], [4.157, 0.998, 20.727], [10.729, 6.504, 19.105], [7.005, 6.248, 22.73], [4.198, 9.75, 22.684], [9.048, 8.133, 18.619], [4.156, 8.001, 20.728], [1.66, 7.676, 18.248], [8.154, 0.998, 22.304], [1.433, 0.996, 20.923], [0.32, 9.745, 21.208], [8.96, 7.47, 16.626], [8.506, 4.356, 18.73], [8.044, 6.373, 18.656], [5.567, 2.747, 21.206], [6.322, 0.906, 16.653], [2.208, 1.901, 15.616], [10.444, 7.139, 14.096], [1.431, 4.498, 20.927], [1.758, 6.244, 22.745], [4.2, 6.247, 22.681], [0.328, 9.222, 18.862], [7.006, 9.748, 22.733], [1.223, 7.046, 16.47], [9.826, 4.469, 17.309], [9.402, 4.503, 20.722], [4.154, 4.501, 20.725], [9.446, 6.246, 22.686], [3.02, 3.479, 17.749], [1.433, 7.991, 20.926], [2.655, -0.01, 16.02], [5.566, 9.748, 21.209], [4.705, 8.039, 18.499], [4.253, 10.048, 15.011], [6.683, 7.998, 20.916], [2.503, 0.574, 17.963], [1.324, 4.684, 18.494], [9.986, 0.873, 18.53], [2.173, 7.483, 14.395], [8.104, 9.88, 18.476], [8.109, 6.306, 13.111], [6.46, 3.076, 15.84], [3.679, 5.844, 14.224], [6.374, 9.578, 15.494], [3.264, 8.404, 12.666], [0.113, 2.696, 16.043], [8.311, 5.363, 15.224], [3.95, 0.269, 12.93], [1.2, 9.508, 15.02]]}, "notes_on_the_results": {"known_limit": "Where our DFT code holds a lanthanide's 4f shell in the core, it uses pslibrary's PAW files with an added f projector. That projector was set by agreement with VASP, so a repeat in VASP isn't wholly independent. "}, "run_times": ["melt and quench of 2 cells with the learned potential PET-MAD, 64 runs (158 atoms): 2,603 to 5,170 s each on 4 vCPUs (AMD EPYC, Intel Xeon).", "r²SCAN relaxation in our DFT code, 127 runs (158 atoms): 119 to 779 s each on 16 vCPUs (AMD EPYC, Intel Xeon).", "HSE06 single point in our DFT code, 4 runs (158 atoms): 431 to 1,361 s each on 16 vCPUs (AMD EPYC, Intel Xeon)."]}